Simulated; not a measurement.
{"material": "amorphous Hf₀.₈Si₀.₂O₂ on InGaAs₂", "family": "amorphous insulators on silicon, germanium and other cubic channels", "design": {"channel": "InGaAs2", "host": "Hf", "guest": "Si", "share": 0.2, "nitrogen": 0}, "what": "one cell of amorphous Hf₀.₈Si₀.₂O₂", "formula": "Hf28O70Si7", "method": "Quenched from the melt with the learned potential PET-MAD, which also gave the vibrations, and relaxed with its cell in r²SCAN (our DFT code). The gap with vibrations is from one snapshot, so its difference from the gap at rest is noisy. A gap is at Γ. It passes over one filled level for every 20 anions, and up to as many empty ones that are spread over fewer than ten atoms. The optical permittivity is from r²SCAN in VASP.", "check_against_measurements": {"summary": "This method failed its check, against internal photoemission from one group on 12 channels and photoemission from seven groups on silicon. Between channels, a change in the insulator's conduction edge over the channel's valence edge was 0.68 eV off (root mean square), where 0.5 was allowed and predicting no change gives 0.70. A change of insulator was 0.69 eV off for electrons, against 0.64, and 0.87 for holes, against 0.92. Without silica, both were about twice as far off as predicting no change. Against internal photoemission, the conduction edges of insulators other than silica lay 0.5 eV too low on silicon, on average, and 0.5 eV too high on germanium. Barriers for holes were 0.7 eV too high on average, and Al₂O₃'s and HfO₂'s on silicon 0.9 to 2.3 eV too high. Nine of the alloy channels weren't compared, SiGe among them. The channel's gap, which the barrier for electrons subtracts, is unchecked, as are the density, the permittivity and the bonds.", "properties": {}}, "caveats": ["By our own rule, a cell is partly crystallised if its cations' strongest Bragg peak is over half a perfect crystal's. Glassy ones have 0.15 to 0.4 of it, and some lie between.", "The hybrid's gaps of these glasses can miss those of real films by about 2 eV either way. Silica's is 9.9 eV against a measured 8.9 (Afanas'ev and Stesmans, 2000)."], "quench_ps": 14.1, "partly_crystallised": false, "density_g_cm3": 7.27, "optical_permittivity_zz": 3.498, "gap_ev": {"r2scan": 4.672, "hse06": 5.751, "dielectric_dependent_pbe0": 6.853, "dielectric_dependent_pbe0_with_vibrations": 6.481}, "cations": {"Hf": {"anions_around": 6.429, "median_bond_angstrom": 2.122}, "Si": {"anions_around": 4.143, "median_bond_angstrom": 1.64}}, "largest_force_left_ev_angstrom": 0.015, "structure_from_learned_potential": {"lattice_angstrom": [[11.337, 0.0, 0.0], [0.0, 11.337, 0.0], [0.0, 0.0, 11.337]], "sites_fractional": [["Hf", 0.4072, 0.0548, 0.6535], ["O", 0.9796, 0.2252, 0.0098], ["Hf", 0.592, 0.5476, 0.2876], ["Si", 0.384, 0.7438, 0.758], ["Hf", 0.7934, 0.8949, 0.8856], ["O", 0.9336, 0.3161, 0.4402], ["O", 0.4648, 0.9609, 0.4965], ["Hf", 0.9714, 0.8529, 0.1474], ["Si", 0.9497, 0.4449, 0.4993], ["O", 0.6994, 0.7207, 0.2791], ["Hf", 0.5095, 0.6719, 0.9735], ["O", 0.7473, 0.6084, 0.7296], ["O", 0.8247, 0.7096, 0.5247], ["O", 0.8184, 0.0664, 0.2924], ["O", 0.4452, 0.1051, 0.9837], ["O", 0.3128, 0.0128, 0.3409], ["O", 0.5679, 0.4603, 0.6432], ["Hf", 0.3513, 0.5051, 0.1172], ["O", 0.051, 0.4901, 0.589], ["O", 0.7923, 0.8693, 0.709], ["O", 0.8639, 0.5695, 0.9052], ["Hf", 0.6733, 0.5689, 0.564], ["O", 0.1144, 0.2156, 0.6063], ["Hf", 0.1811, 0.6195, 0.6388], ["Hf", 0.2044, 0.0612, 0.1995], ["O", 0.4196, 0.8606, 0.6815], ["Si", 0.0979, 0.0748, 0.6147], ["O", 0.6018, 0.3209, 0.8787], ["O", 0.6873, 0.7374, 0.9281], ["O", 0.884, 0.0444, 0.9244], ["O", 0.3091, 0.9192, 0.1202], ["O", 0.2665, 0.4663, 0.684], ["O", 0.8987, 0.8416, 0.313], ["O", 0.7308, 0.9154, 0.4734], ["Hf", 0.2423, 0.296, 0.7031], ["O", 0.6527, 0.9787, 0.9266], ["O", 0.7043, 0.2045, 0.0472], ["Hf", 0.4576, 0.7735, 0.5128], ["Hf", 0.2684, 0.7733, 0.2077], ["O", 0.0912, 0.5724, 0.9834], ["O", 0.5356, 0.62, 0.4398], ["O", 0.3999, 0.5322, 0.9475], ["Hf", 0.179, 0.8906, 0.4474], ["Hf", 0.5918, 0.1367, 0.8955], ["O", 0.3537, 0.6747, 0.6105], ["Hf", 0.3259, 0.9638, 0.9426], ["O", 0.0427, 0.0461, 0.7415], ["O", 0.7885, 0.4558, 0.11], ["Hf", 0.9221, 0.5303, 0.7375], ["O", 0.0266, 0.4503, 0.1482], ["O", 0.2141, 0.0998, 0.0197], ["O", 0.8031, 0.9282, 0.1187], ["O", 0.4096, 0.81, 0.9013], ["Si", 0.0752, 0.5927, 0.1288], ["Hf", 0.7231, 0.9132, 0.2933], ["O", 0.1275, 0.8864, 0.2754], ["O", 0.9959, 0.3989, 0.813], ["O", 0.2204, 0.9983, 0.5848], ["O", 0.2442, 0.7113, 0.7899], ["O", 0.8966, 0.2476, 0.2224], ["Hf", 0.8518, 0.1158, 0.0998], ["O", 0.1003, 0.1496, 0.306], ["O", 0.3213, 0.2008, 0.1849], ["O", 0.5539, 0.1004, 0.7323], ["Hf", 0.0618, 0.3758, 0.9712], ["Hf", 0.0946, 0.7421, 0.9038], ["O", 0.1301, 0.7445, 0.5201], ["O", 0.0267, 0.0181, 0.1102], ["O", 0.4969, 0.1576, 0.3666], ["O", 0.963, 0.5263, 0.3809], ["O", 0.3783, 0.3129, 0.8326], ["Hf", 0.6428, 0.3828, 0.0499], ["O", 0.8344, 0.4665, 0.5846], ["Hf", 0.4588, 0.288, 0.2584], ["Hf", 0.3202, 0.2434, 0.9895], ["O", 0.2304, 0.3883, 0.048], ["Hf", 0.8564, 0.6762, 0.3507], ["O", 0.9585, 0.6584, 0.1915], ["Hf", 0.9509, 0.149, 0.3796], ["O", 0.1548, 0.9106, 0.9094], ["O", 0.0203, 0.0249, 0.4996], ["O", 0.7429, 0.5171, 0.3774], ["Hf", 0.0617, 0.0829, 0.912], ["O", 0.204, 0.589, 0.201], ["O", 0.3589, 0.2145, 0.6066], ["Si", 0.4557, 0.0213, 0.3648], ["O", 0.4863, 0.6453, 0.7883], ["O", 0.4152, 0.4593, 0.2842], ["O", 0.3239, 0.7852, 0.3826], ["O", 0.3085, 0.0625, 0.7989], ["O", 0.4589, 0.3417, 0.0794], ["O", 0.9386, 0.8072, 0.9621], ["O", 0.1236, 0.7531, 0.0895], ["Hf", 0.8826, 0.414, 0.2449], ["O", 0.1622, 0.2506, 0.8713], ["O", 0.5473, 0.9452, 0.2842], ["Hf", 0.4912, 0.447, 0.7998], ["O", 0.6289, 0.526, 0.9129], ["O", 0.6217, 0.7512, 0.5936], ["O", 0.3935, 0.6896, 0.1175], ["Si", 0.7481, 0.8244, 0.5809], ["O", 0.621, 0.3639, 0.2415], ["O", 0.5607, 0.5556, 0.1149], ["Si", 0.7358, 0.614, 0.8727], ["O", 0.0365, 0.6634, 0.7479]]}, "structure_after_r2scan": {"lattice_angstrom": [[11.209, 0.034, -0.093], [0.034, 11.385, -0.174], [-0.093, -0.174, 11.305]], "sites_fractional": [["Hf", 0.3976, 0.0633, 0.6577], ["O", 0.9703, 0.2261, 0.0017], ["Hf", 0.5937, 0.55, 0.286], ["Si", 0.3897, 0.7485, 0.7587], ["Hf", 0.7896, 0.8853, 0.8884], ["O", 0.9308, 0.322, 0.4325], ["O", 0.4648, 0.968, 0.5018], ["Hf", 0.975, 0.8525, 0.147], ["Si", 0.9599, 0.4491, 0.4915], ["O", 0.6982, 0.7179, 0.2749], ["Hf", 0.5136, 0.6676, 0.9728], ["O", 0.7607, 0.6101, 0.735], ["O", 0.829, 0.7115, 0.5231], ["O", 0.8146, 0.0664, 0.2937], ["O", 0.4484, 0.1062, 0.9884], ["O", 0.31, 0.0178, 0.3471], ["O", 0.575, 0.4631, 0.6431], ["Hf", 0.3512, 0.5055, 0.1141], ["O", 0.0705, 0.4844, 0.5789], ["O", 0.7991, 0.8707, 0.7108], ["O", 0.8657, 0.5236, 0.9019], ["Hf", 0.6774, 0.5712, 0.5666], ["O", 0.0944, 0.2163, 0.6042], ["Hf", 0.1903, 0.6227, 0.6356], ["Hf", 0.2051, 0.0659, 0.2026], ["O", 0.4222, 0.8654, 0.685], ["Si", 0.0886, 0.0756, 0.6132], ["O", 0.5816, 0.3149, 0.8784], ["O", 0.7012, 0.72, 0.9389], ["O", 0.8795, 0.036, 0.9243], ["O", 0.3152, 0.9248, 0.126], ["O", 0.2907, 0.4744, 0.6892], ["O", 0.8978, 0.8413, 0.3122], ["O", 0.7278, 0.9119, 0.4737], ["Hf", 0.2181, 0.312, 0.7081], ["O", 0.6432, 0.9668, 0.92], ["O", 0.7035, 0.2034, 0.0413], ["Hf", 0.4624, 0.7811, 0.5149], ["Hf", 0.2718, 0.7784, 0.2056], ["O", 0.0879, 0.5735, 0.9885], ["O", 0.5408, 0.6247, 0.4403], ["O", 0.397, 0.5318, 0.9434], ["Hf", 0.1774, 0.8913, 0.4483], ["Hf", 0.5934, 0.1313, 0.8952], ["O", 0.3599, 0.6798, 0.608], ["Hf", 0.329, 0.9629, 0.9484], ["O", 0.0348, 0.0456, 0.7385], ["O", 0.7779, 0.461, 0.1153], ["Hf", 0.9357, 0.5257, 0.7354], ["O", 0.0179, 0.4449, 0.1484], ["O", 0.2121, 0.098, 0.0226], ["O", 0.8017, 0.9248, 0.1159], ["O", 0.4154, 0.8101, 0.9046], ["Si", 0.0706, 0.5797, 0.1332], ["Hf", 0.7228, 0.9139, 0.2925], ["O", 0.1257, 0.8883, 0.2766], ["O", 0.0479, 0.4087, 0.7959], ["O", 0.2153, 0.0022, 0.5879], ["O", 0.249, 0.7146, 0.7886], ["O", 0.8939, 0.2433, 0.2208], ["Hf", 0.8508, 0.112, 0.0985], ["O", 0.0989, 0.1524, 0.3112], ["O", 0.319, 0.2039, 0.1886], ["O", 0.5514, 0.1062, 0.7293], ["Hf", 0.0584, 0.3737, 0.9688], ["Hf", 0.101, 0.7433, 0.9069], ["O", 0.1335, 0.745, 0.5205], ["O", 0.0241, 0.0201, 0.1123], ["O", 0.4934, 0.1639, 0.3731], ["O", 0.9676, 0.5287, 0.3746], ["O", 0.3582, 0.3173, 0.8335], ["Hf", 0.6337, 0.3795, 0.0448], ["O", 0.8475, 0.4737, 0.5807], ["Hf", 0.4574, 0.2924, 0.2631], ["Hf", 0.3179, 0.2387, 0.9855], ["O", 0.2249, 0.3861, 0.0469], ["Hf", 0.8585, 0.6779, 0.3482], ["O", 0.9649, 0.6636, 0.1891], ["Hf", 0.9492, 0.1514, 0.3822], ["O", 0.1557, 0.9119, 0.9046], ["O", 0.0147, 0.0205, 0.4952], ["O", 0.7459, 0.5168, 0.3769], ["Hf", 0.0591, 0.0793, 0.9099], ["O", 0.2024, 0.5923, 0.1992], ["O", 0.3359, 0.2193, 0.6174], ["Si", 0.4546, 0.0274, 0.3709], ["O", 0.4883, 0.6452, 0.7879], ["O", 0.4149, 0.4648, 0.2844], ["O", 0.3266, 0.7907, 0.3841], ["O", 0.3112, 0.0621, 0.8087], ["O", 0.4531, 0.3411, 0.0822], ["O", 0.9404, 0.7994, 0.9602], ["O", 0.1345, 0.7703, 0.0838], ["Hf", 0.8706, 0.4084, 0.2477], ["O", 0.1546, 0.239, 0.8723], ["O", 0.5454, 0.9499, 0.2879], ["Hf", 0.472, 0.4477, 0.7879], ["O", 0.6265, 0.5179, 0.9068], ["O", 0.6264, 0.7524, 0.601], ["O", 0.3954, 0.69, 0.1165], ["Si", 0.7521, 0.8254, 0.5819], ["O", 0.622, 0.3621, 0.2427], ["O", 0.5542, 0.5488, 0.1119], ["Si", 0.7429, 0.5948, 0.8764], ["O", 0.04, 0.6618, 0.746]]}, "run_times": ["r²SCAN and HSE06 on the channel's crystal in our DFT code (8 atoms): 279 s on 16 vCPUs (AMD EPYC).", "melt, quench and vibrations of the glass with PET-MAD, 6 runs (105 atoms): 2,193 to 2,435 s each on 4 vCPUs (AMD EPYC).", "r²SCAN relaxation of the glass in our DFT code, 6 runs (105 atoms): 224 to 977 s each on 16 vCPUs (AMD EPYC, Intel Xeon).", "levels of the glass in our DFT code, once with HSE06 and twice with dielectric-dependent PBE0, 6 runs (105 atoms): 405 to 776 s each on 16 vCPUs (AMD EPYC, Intel Xeon).", "melt and quench of the insulator on the channel with PET-MAD, 10 runs (235 atoms): 498 to 1,116 s each on 16 vCPUs (AMD EPYC, Intel Xeon).", "r²SCAN relaxation of the stack in our DFT code, 10 runs (235 atoms): 388 to 716 s each on 16 vCPUs (Intel Xeon)."]}